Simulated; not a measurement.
{"formula": "TlZnPO4", "space_group": "P2_1", "property": "Bader charges", "method": {"name": "r²SCAN, with Bader's analysis of the density", "program": "our DFT code", "known_error": "In our tests on over 100 crystals, our DFT code's and VASP's mean charges of an element differed by 0.01 e in the median, and by about 0.3 e at most, in perchlorates, where our DFT code's match a calculation with all the electrons."}, "notes": ["A Bader charge is not an oxidation state: in a salt it's usually smaller, and in an alloy it also counts how the atoms share the space.", "Our own script averages the atoms' charges, and gives any maximum of the density on a bond between two like atoms of a non-metal or metalloid to those atoms.", "The values leave out spin–orbit coupling.", "The remaining notes are on the crystal's structure and ground state.", "The gap in r²SCAN is typically 20 to 30% too narrow, by our tests.", "With spin–orbit coupling a gap in r²SCAN is usually too narrow, so it needn't be nearer the real one than the gap without."], "structure": {"cell": {"a": 8.756, "b": 5.48, "c": 8.774, "beta": 90.91}, "sites": [["Tl", "2a", 0.0022, 0, 0.1888], ["Tl", "2a", 0.4953, 0.5201, 0.6809], ["Zn", "2a", 0.1731, 0.0118, 0.5975], ["Zn", "2a", 0.3286, 0.4863, 0.0742], ["P", "2a", 0.1912, 0.5118, 0.4005], ["P", "2a", 0.3072, 0.9891, 0.9316], ["O", "2a", 0.0321, 0.492, 0.3234], ["O", "2a", 0.2012, 0.3554, 0.5464], ["O", "2a", 0.2191, 0.7803, 0.0105], ["O", "2a", 0.2199, 0.23, 0.9583], ["O", "2a", 0.2264, 0.7809, 0.44], ["O", "2a", 0.3128, 0.4193, 0.2887], ["O", "2a", 0.3206, 0.9357, 0.7601], ["O", "2a", 0.467, 0.0111, 0.0063]], "relaxed_in": "r²SCAN", "starting_structure": "a calculated one from the Materials Project"}, "values": {"mean_charges_e": {"Tl": 0.84, "Zn": 1.39, "P": 3.87, "O": -1.52}, "mean_basin_volumes_Å3": {"Tl": 29.7, "Zn": 10.7, "P": 2.8, "O": 15.5}}, "ground_state": {"method": "r²SCAN", "program": "our DFT code", "energy_above_hull_meV_per_atom": 0, "magnetic_order": "none"}, "run_times": {"this_property": ["Our DFT code, r²SCAN single point with Bader charges (28 atoms, 90 k-points): 31 s on 16 vCPUs (AMD EPYC)."]}}